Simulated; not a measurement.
{"formula": "Ti2Ni21B6", "space_group": "Fm-3m", "property": "orbital make-up of the electronic states", "method": {"name": "r²SCAN, with Löwdin's projections of the states", "program": "our DFT code", "known_error": "In our tests on 61 crystals, our DFT code and VASP agreed within 0.05 eV on a centre and 1 point on a share nine times in ten, but another choice of orbitals often changes a share by 10 to 60% of itself, and typically moves a centre by 0.1 eV, or by 0.3 for an early metal's d and 0.7 for a metal's p."}, "notes": ["Our DFT code projects the states on free atoms' orbitals, made orthogonal by Löwdin's method, and our own script averages over energy, so counts and shares are approximate.", "A shell's centre is the mean energy of the middle 80% of its filled states, over all its element's atoms, and its marks are the means around their 10% and 90% points. Its count includes its share of the bonds, so a formally empty shell has one too.", "Energies are from the Fermi level, and states are counted down to −12 eV, or −17 for Ti 3d and B 2p. A shell may have gaps between its marks, so its centre is a mean and needn't be a level. Weight in a distant band can pull a mark far out, and the centre too.", "Densities of states are of both spins, and are converged to about 5%, except beside narrow peaks and in dips. Those at the Fermi level are averaged over about 0.1 eV, so beside a steep edge they take in its tail.", "The rest of the states lies in shells that aren't named, such as most elements' outer s, or in no orbital, as between the atoms. Most metals' empty p shells aren't projected on, so their neighbours' counts and shares take in part of that weight."], "caution": "The crystal's structure or ground state is in some doubt; see the notes after the results.", "values": {"filled_shells": {"Ti 3d": {"electrons_per_atom": 2.8, "centre_eV": -2.73, "lower_mark_eV": -4.7, "upper_mark_eV": -0.8}, "Ni 3d": {"electrons_per_atom": 8.8, "centre_eV": -2.28, "lower_mark_eV": -4.3, "upper_mark_eV": -0.6}, "B 2p": {"electrons_per_atom": 2.8, "centre_eV": -4.91, "lower_mark_eV": -6.8, "upper_mark_eV": -2.3}}, "states_at_the_fermi_level_per_eV_per_atom": 0.68, "mean_states_per_eV_per_atom_in_ranges_from_the_fermi_level": {"−1.5 to 0 eV": 1.5, "−0.3 to 0 eV": 0.71, "0 to 0.3 eV": 0.57, "0 to 1.5 eV": 0.53}, "shares_at_the_fermi_level_percent": {"Ni 3d": 76, "B 2p": 7, "Ti 3d": 7, "the rest": 10}, "states_at_the_fermi_level_per_eV_per_atom_of_its_element": {"Ti 3d": 0.67, "Ni 3d": 0.71, "B 2p": 0.25}}, "structure": {"cell": {"a": 10.386}, "sites": [["Ti", "8c", 0.25, 0.25, 0.25], ["Ni", "4a", 0, 0, 0], ["Ni", "32f", 0.3829, 0.3829, 0.3829], ["Ni", "48h", 0, 0.1698, 0.1698], ["B", "24e", 0.2696, 0, 0]], "relaxed_in": "r²SCAN", "starting_structure": "a calculated one from the Materials Project"}, "ground_state": {"method": "r²SCAN", "program": "our DFT code", "energy_above_hull_meV_per_atom": 0, "magnetic_order": "ferromagnetic", "kind_of_order_is_decided_in_this_method": false}, "notes_on_the_results": {"notes": ["Within 1.5 eV of the Fermi level the density of states, per eV and atom and averaged over about 0.1 eV, is highest (2.43) at −1.25 eV. Within 1.5 eV of the Fermi level it is lowest (0.20) at +0.70 eV.", "The remaining notes are on the crystal's structure and ground state.", "The magnetic order is undecided, since the lowest states are too close to rank with confidence. DFT often gives a metal weak moments that the real one lacks, so this one's may not be real."]}, "run_times": {"this_property": ["Our DFT code, r²SCAN single point with density of states, 2 runs (29 atoms, 11×11×11 k-mesh for the density of states, spin-polarised): 1.7 min (6×6×6 k-mesh) and 2.3 min (9×9×9 k-mesh) on 16 vCPUs (AMD EPYC)."]}}